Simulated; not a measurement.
{"formula": "K4HgP2", "space_group": "R-3m", "property": "effective masses", "method": {"name": "r²SCAN+rVV10 without spin–orbit coupling or phonons, as the bare bands' conductivity masses, averaged over each edge's carriers at 300 K", "program": "The DFT code and BoltzTraP2 26.3.1", "known_error": "We have no test on bands as narrow as its holes', whose masses depend strongly on the functional, and whose real carriers often hop as small polarons, while in our tests the electrons' masses of 12 semiconductors were 8% off HSE06's."}, "notes": ["A carrier's mass is the harmonic mean over directions.", "The distance to the next band is the least at one k-point, among the states within 0.1 eV of the edge.", "Coordinates of k are in the reciprocal axes of the conventional cell.", "The remaining notes are on the crystal's structure and ground state.", "The gap in r²SCAN+rVV10 is typically 20 to 30% too narrow, by our tests."], "values": {"electron_mass_mₑ": 0.32, "electron_masses_by_direction_mₑ": {"in the ab plane": 0.37, "along c": 0.25}, "electron_density_of_states_mass_mₑ": 0.32, "effective_density_of_conduction_states_at_300_K_per_cm3": 4.5e+18, "conduction_bottom_at": "Γ", "distance_to_the_next_conduction_band_eV": 1.63, "hole_mass_mₑ": 4.0, "hole_masses_by_direction_mₑ": {"in the ab plane": 2.9, "along c": 16}, "hole_density_of_states_mass_mₑ": 9.9, "effective_density_of_valence_states_at_300_K_per_cm3": 7.9e+20, "valence_top_at": "zone-boundary point k = (0, 0.5, 1)", "distance_to_the_next_valence_band_eV": 0.0}, "structure": {"cell": {"a": 5.606, "c": 26.972}, "sites": [["K", "6c", 0, 0, 0.2072], ["K", "6c", 0, 0, 0.3893], ["Hg", "3a", 0, 0, 0], ["P", "6c", 0, 0, 0.0885]], "relaxed_in": "r²SCAN+rVV10", "starting_structure": "a measured one from the Crystallography Open Database"}, "ground_state": {"method": "r²SCAN+rVV10", "program": "dft", "energy_above_hull_meV_per_atom": 0, "magnetic_order": "none"}, "run_times": {"this_property": ["r²SCAN+rVV10 single point with band energies, 2 runs (7 atoms, 32 k-points): 8 s (bands at 35 k-points) and 18 s (bands at 55 k-points) on 4 vCPUs.", "r²SCAN+rVV10 single point with band energies, 4 runs (7 atoms, 32 k-points): from 8 s (bands at 211 k-points) to 12 s (bands at 188 k-points) on 16 vCPUs (AMD EPYC), summing to 38 s.", "BoltzTraP2, band interpolation and Boltzmann transport (7 atoms, 3 bands, 453 irreducible k-points): 11 s on 4 vCPUs (AMD EPYC).", "Together these used 13 vCPU-minutes."]}}